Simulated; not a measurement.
{"formula": "Ba2Au2HgH6", "space_group": "C2/m", "property": "band gap", "method": {"name": "HSE06, without phonons or spin–orbit coupling, but for the values that name the coupling", "program": "dft", "known_error": "In our tests on 150 semiconductors to which it gave 1 to 4 eV, HSE06 missed the measured gap by 0.3 eV on average, and was up to about 1 eV too narrow in ionic ones."}, "notes": ["HSE06's band edges were sought on its k-mesh, at points where the ground state's bands lie at or near their edges, and where its own levels pointed to a narrower gap. So a place that symmetry doesn't fix is usually taken from those bands, and is only rough.", "The change that spin–orbit coupling makes to the gap is from HSE06 made self-consistent with it.", "In our tests on 16 gaps under 4 eV, HSE06 with the coupling was 0.2 eV narrower than measured on average, and it can be 1 eV narrower in an ionic crystal.", "Coordinates of k are in the reciprocal axes of the conventional cell."], "values": {"band_gap_eV": 1.13, "gap_type": "indirect", "valence_top_at": "near k = (0.53, 0.17, −0.45)", "conduction_bottom_at": "zone-boundary point k = (0.5, 0.5, 0)", "least_direct_gap_eV": 1.46, "least_direct_gap_at": "zone-boundary point k = (0.5, 0.5, 0)", "band_gap_with_spin_orbit_eV": 1.04, "least_direct_gap_with_spin_orbit_eV": 1.38}, "structure": {"cell": {"a": 11.016, "b": 5.276, "c": 7.954, "beta": 121.71}, "sites": [["Ba", "4i", 0.2139, 0, 0.7425], ["Au", "4i", 0.4856, 0, 0.6746], ["Hg", "2a", 0, 0, 0], ["H", "4i", 0.3124, 0, 0.1397], ["H", "8j", 0.0483, 0.192, 0.3557]], "relaxed_in": "r²SCAN", "starting_structure": "a calculated one from the Alexandria database"}, "ground_state": {"method": "r²SCAN", "program": "dft", "energy_above_hull_meV_per_atom": 50, "band_gap_eV": 0.88, "band_gap_with_spin_orbit_eV": 0.8, "magnetic_order": "none"}, "run_times": {"this_property": ["HSE06 single point with band energies, 2 runs (11 atoms): 10 s (30 k-points, bands at 2 k-points) and 28 s (100 k-points, bands at 7 k-points) on 16 vCPUs (Intel Xeon).", "HSE06+SOC single point with band energies (11 atoms, 30 k-points, bands at 2 k-points): 86 s on 16 vCPUs (Intel Xeon).", "Together these used 33 vCPU-minutes."]}}